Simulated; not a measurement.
{"formula": "NaLuS2", "space_group": "R-3m", "property": "the gap's shift by zero-point motion and by warming, and its slope", "method": {"name": "the gap with temperature, starting from the crystal as relaxed in r²SCAN", "program": "VASP 6.6.1; our DFT code; the learned potential PET-MAD; the learned potential PET-OMat", "settings": {"functional": "r2SCAN"}, "run_in": "r²SCAN", "by_quantity": ["band gap: r²SCAN's gap plus its shift to 300 K, by r²SCAN's harmonic phonons, and in part a learned potential's expansion of a structure that it relaxed and DFT didn't", "slope of the gap with temperature, zero-point shift of the gap: r²SCAN's harmonic phonons, and in part a learned potential's expansion of a structure that it relaxed and DFT didn't"], "in_general": "Second-order perturbation theory (Allen, Heine and Cardona, non-adiabatic) shifts the ground state's band edges by PBEsol's or r²SCAN's harmonic phonons, corrected for long polar waves. Thermal expansion comes from a learned potential, which relaxes the crystal itself, and its effect from the ground state's method. Anharmonicity, spin–orbit coupling and excitons are omitted. PBE's zero-point shifts mostly lie within 25% of measured ones (Miglio and others, 2020), and slopes are usually too gentle. A run that names no functional takes r²SCAN where the tool allows that for the crystal, and otherwise PBEsol. In our tests on 15 crystals, r²SCAN's zero-point shifts were 40% over measured ones at the median. PBEsol's shifts are ABINIT's or Quantum ESPRESSO 7.5's, with our own pseudopotentials. r²SCAN's are VASP's, from displaced supercells. Our scripts join the sums and work out α, the expansion, supercells' force constants and, outside ABINIT, the longest waves."}, "caution": "Some of these results are doubtful; see the notes after them.", "values": {"zero-point_shift_of_the_gap_with_r²SCAN's_phonons_in_meV": -144, "shift_of_the_gap_at_300_K_from_the_static_crystal's_with_r²SCAN's_phonons_in_meV": -195, "change_of_the_gap_with_temperature_near_300_K_with_r²SCAN's_phonons_in_meV/K": -0.328, "change_of_the_gap_with_temperature_near_300_K_at_a_fixed_lattice_with_r²SCAN's_phonons_in_meV/K": -0.447, "zero-point_shift_of_the_gap_at_a_fixed_lattice_with_r²SCAN's_phonons_in_meV": -162, "shift_of_the_gap_at_300_K_at_a_fixed_lattice_with_r²SCAN's_phonons_in_meV": -238, "band_gap_at_300_K_with_r²SCAN's_phonons_in_eV": 2.48, "Fröhlich_coupling_α_of_the_more_strongly_coupled_carrier_with_r²SCAN's_phonons": 2.2}, "structure": {"cell": {"a": 3.886, "c": 19.825}, "sites": [["Na", "3a", 0, 0, 0], ["Lu", "3b", 0, 0, 0.5], ["S", "6c", 0, 0, 0.2414]], "relaxed_in": "r²SCAN", "starting_structure": "a measured one from the Crystallography Open Database"}, "notes_on_the_results": {"notes": ["The gap with temperature, by the non-adiabatic theory of Allen, Heine and Cardona in VASP, with r²SCAN's electrons and harmonic phonons in the ground state's own cell. Between the ground state's band edges this calculation has a gap of 2.82 eV.", "At a fixed lattice, zero-point motion moves the valence edge (at Γ) by +90 meV and the conduction edge (at the zone-boundary point k = (0, 0.5, 1)) by −72, and so the gap by −162. At 300 K these are +133, −105 and −238 meV.", "For comparison, the long-range field of polar phonons alone would bind a hole by 82 meV (α = 2.2, with ⟨√m⟩² = 0.83 electron masses), and an electron by 69 meV (α = 1.8, with ⟨√m⟩² = 0.6 electron masses). That is Fröhlich's αħω, with ε∞ = 4.8, ε₀ = 12.2 and a mean polar phonon of 38 meV. The Born charges and ε∞ are by perturbation theory in our DFT code, with r²SCAN.", "The phonons' mean energy is 23 meV. The atoms' root mean square displacements along one axis at 0 and 300 K are, in pm: Na 7.0 and 12.6; S 5.0 and 8.8; Lu 3.4 and 8.4.", "The thermal expansion is by the quasi-harmonic approximation to first order, in the learned potential PET-MAD, on a structure that the potential relaxed and DFT didn't. Put on the ground state's own cell, it changes the volume by +0.64% at 0 K and +1.58% at 300 K, by which temperature it has changed a by +0.43% and c by +0.72%. In r²SCAN that moves the gap by +18 and +43 meV, with a slope of +0.118 meV/K near 300 K. A second learned potential, PET-OMat, gives its own expansion, likewise of a structure that it relaxed, by which the gap in r²SCAN moves by +21 and +54 meV, with a slope of +0.151 meV/K. Such potentials' expansions are typically 10 to 20% off measurement, and they often err on which axis expands more.", "In all, the gap lies −144 meV from the static crystal's at 0 K, and −195 meV at 300 K. Near 300 K it changes by −0.328 meV/K: −0.447 by vibrations and +0.118 by expansion. With r²SCAN's static gap of 2.68 eV, that leaves 2.48 eV at 300 K.", "The phonons were calculated in one supercell, of 108 atoms and with one wave vector for its electrons, and interpolated to a mesh of 28×28×28, with a correction for longer polar waves. Halving that mesh moves the shifts at 0 and 300 K by 17 and 5 meV, and the slope by 0.07 meV/K. The sum's broadening, of 20 meV, makes the polar phonons' part of the slope a tenth or two too steep. Spin–orbit coupling is left out, which with Lu can change an edge and its shift."], "on_the_method": {"caveats": ["A second learned potential, PET-OMat, gives its own expansion, likewise of a structure that it relaxed, by which the gap in r²SCAN moves by +21 and +54 meV, with a slope of +0.151 meV/K. Such potentials' expansions are typically 10 to 20% off measurement, and they often err on which axis expands more."]}}, "run_times": {"this_calculation": ["Our DFT code, r²SCAN single point, 8 runs (4 atoms): from 7 s (108 k-points) to 12 s (500 k-points) on 4 vCPUs (Intel Xeon), summing to 90 s.", "Our DFT code, r²SCAN DFPT permittivity and Born charges with their ground state (4 atoms, 108 k-points, further k-points of its own for the field's response): 9 s on 4 vCPUs (AMD EPYC).", "The learned potential PET-MAD, relaxation, and quasi-harmonic phonons in supercells (4-atom unit cell): 52 s on 4 vCPUs (AMD EPYC).", "Our DFT code, r²SCAN single point with band energies, 7 runs (4 atoms, 108 k-points): from 8 s to 10 s (both of those: bands at 46 k-points) on 4 vCPUs (Intel Xeon), summing to 62 s.", "The learned potential PET-OMat, relaxation, and quasi-harmonic phonons in supercells (4-atom unit cell): 42 s on 4 vCPUs (AMD EPYC)."]}}